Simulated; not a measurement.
{"formula": "Zr8Co2RhCu", "space_group": "C222", "property": "relaxed structure and formation energy", "method": {"name": "r²SCAN", "program": "dft", "known_error": "On magnetic metals in our tests, it missed measured formation enthalpies by 0.08 eV per atom and volumes by 2% on average. Its competing phases and elements may have used any of our builds. Put on one zero, their energies agreed within 0.13 meV per atom in nine of ten, but about one magnetic run in fifty ended in another state."}, "notes": ["A learned potential took the relaxation's first steps, and DFT finished it. No distortion of lower symmetry was looked for, except any that an order of spins or orbitals brings, so the crystal may be unstable against one.", "The hull is built from a list of measured and predicted phases of these elements, in the same method. Most of those were relaxed by a learned potential and then loosely by DFT, which in a few left the potential's cell as it was.", "In our tests the cohesive energies of 22 transition metals missed by 0.4 eV per atom on average, and a compound carries its elements' errors in proportion.", "The states at the Fermi level are averaged over about 0.1 eV.", "A label such as Zr1 counts that element's sites, in the structure's order.", "The formation energy is relative to ω-Zr (lower in r²SCAN than its usual form), ferromagnetic fcc Co (lower in r²SCAN than its usual form), fcc Rh and fcc Cu.", "Our list of phases has no other structure of this formula, so none was compared.", "r²SCAN puts the magnetic metals Cr, Fe and Co too low in energy beside many of their compounds, so one that has been made can seem unstable, most of all where that element is among its competing phases. In our tests, the formation energies of CoSb, Co₂P, Zr₂Co, HfCo₂, FeGe, FeSi and Cr₃Si lay about 0.1 to 0.2 eV per atom above measured ones, but those of Pt's alloys with Cr or Fe (CrPt₃, FePt, FePt₃ and Fe₃Pt) lay about as far below.", "r²SCAN can give a metal moments that are too large, or that the real one lacks, and can choose the wrong order."], "caution": "Some of these results are doubtful; see the notes after them.", "structure": {"cell": {"a": 5.478, "b": 9.153, "c": 9.084}, "sites": [["Zr", "4k", 0.25, 0.25, 0.0844], ["Zr", "4k", 0.25, 0.25, 0.4193], ["Zr", "8l", 0.2426, 0.0831, 0.7518], ["Co", "2a", 0, 0, 0], ["Co", "2d", 0, 0, 0.5], ["Rh", "2b", 0, 0.5, 0], ["Cu", "2c", 0.5, 0, 0.5]], "relaxed_in": "r²SCAN", "before_relaxation": {"source": "a calculated one, made by putting other elements into a structure from the Materials Project or the Crystallography Open Database and relaxing it with the learned potential PET-OMat", "space_group": "C222", "cell": {"a": 5.34, "b": 9.315, "c": 9.142}, "sites": [["Zr", "4k", 0.25, 0.25, 0.0856], ["Zr", "4k", 0.25, 0.25, 0.4178], ["Zr", "8l", 0.2399, 0.0868, 0.7513], ["Co", "2a", 0, 0, 0], ["Co", "2d", 0, 0, 0.5], ["Rh", "2b", 0, 0.5, 0], ["Cu", "2c", 0.5, 0, 0.5]]}}, "values": {"formation_energy_eV_per_atom": -0.248, "energy_above_hull_meV_per_atom": 47, "cohesive_energy_eV_per_atom": 5.61, "band_gap_eV": 0.0, "states_at_fermi_level_per_eV_per_atom": 1.02, "unenhanced_sommerfeld_coefficient_mJ_per_K2_per_mol_of_atoms": 2.4, "density_g_per_cm3": 7.39, "volume_Å3_per_atom": 18.98, "magnetic_order": "antiferromagnetic", "kind_of_order_is_decided_in_this_method": false, "net_moment_μB_per_formula_unit": 0.0, "dimensions_of_bonding": 3, "is_polar": false, "nearest_neighbours_Å": {"Zr–Co": 2.73, "Co–Cu": 2.74, "Co–Rh": 2.74}, "neighbours": {"Zr1": "2 Co at 2.77 Å, 2 Rh at 2.77 Å and 11 Zr at 3.04 to 3.50 Å", "Zr2": "2 Co at 2.77 Å, 2 Cu at 2.77 Å and 11 Zr at 3.04 to 3.53 Å", "Zr3": "2 Co at 2.73 and 2.75 Å, 1 Rh at 2.77 Å, 1 Cu at 2.79 Å and 11 Zr at 3.06 to 3.53 Å", "Co1": "8 Zr (4 at 2.73 and 4 at 2.77 Å) and 2 Rh at 2.74 Å", "Co2": "2 Cu at 2.74 Å and 8 Zr (4 at 2.75 and 4 at 2.77 Å)", "Rh": "2 Co at 2.74 Å and 8 Zr at 2.77 Å", "Cu": "2 Co at 2.74 Å and 8 Zr (4 at 2.77 and 4 at 2.79 Å)"}, "lowest_mixture_of_other_formulas": [{"formula": "Zr4RhCu", "space_group": "P4/nbm", "share_of_atoms": 0.5, "formation_energy_eV_per_atom": -0.377, "structure_is_from": "our own calculations"}, {"formula": "ZrCo", "space_group": "Pm-3m", "share_of_atoms": 0.333, "formation_energy_eV_per_atom": -0.318, "structure_is_from": "the Materials Project"}, {"formula": "Zr", "share_of_atoms": 0.167}], "energy_above_that_mixture_meV_per_atom": 47}, "notes_on_the_results": {"notes": ["The magnetic order is undecided, since the lowest states are too close to rank with confidence."]}, "run_times": {"relaxation_and_ground_state": ["The learned potential PET-OMat, first guess at the structure, which DFT may not use (12 atoms): 11 s on 4 vCPUs (AMD EPYC).", "r²SCAN single point, 3 runs (12 atoms): from 44 s (180 k-points, light settings) to 99 s (180 k-points, spin-polarised, light settings) on 4 vCPUs (Intel Xeon), summing to 3.3 min.", "r²SCAN single point, 13 runs (spin-polarised): from 20 s (12 atoms, 240 k-points, light settings) to 3.3 min (24 atoms, 120 k-points, light settings) on 16 vCPUs, summing to 16 min.", "r²SCAN relaxation, 3 runs (spin-polarised): from 51 s (12 atoms, 180 k-points, 7 steps) to 3.5 min (24 atoms, 192 k-points, 5 steps) on 16 vCPUs (AMD EPYC), summing to 7.2 min.", "r²SCAN single point, with its SCF unconverged (12 atoms, 180 k-points, spin-polarised, light settings): 17 min on 4 vCPUs (Intel Xeon).", "r²SCAN single point (12 atoms, 180 k-points, spin-polarised, light settings): 2.0 min on 16 vCPUs (AMD EPYC).", "r²SCAN single point with band energies (24 atoms, 192 k-points, bands at 120 k-points, spin-polarised): 1.9 min on 16 vCPUs (AMD EPYC).", "Together these used 8.6 vCPU-hours."]}}